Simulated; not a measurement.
{"formula": "MgCdPdF6", "space_group": "P-31c", "property": "magnetic ground state among collinear orders", "method": {"name": "r²SCAN", "program": "dft", "known_error": "On insulators without a U in our tests, it told rightly whether a magnet has a net moment or is an antiferromagnet in 124 of 135, missed measured ordered moments by 0.4 μB on average, and gave an order to 9 of 22 that really have none. Its competing phases and elements may have used any of our builds. Put on one zero, their energies agreed within 0.13 meV per atom in nine of ten, but about one magnetic run in fifty ended in another state."}, "notes": ["The moments are spins alone, and a site's is that within a sphere whose radius is about 0.4 of its atom's shortest bond."], "caution": "Some of these results are doubtful; see the notes after them.", "values": {"magnetic_order": "antiferromagnetic", "kind_of_order_is_decided_in_this_method": true, "net_moment_μB_per_formula_unit": 0.0, "site_moments_μB": {"Pd": [1.43, -1.43], "F": [0.07, -0.07]}, "list_of_orders": [{"order": "the ground state's order (spins opposed in none of the Pd–Pd pairs at 5.40 Å and all at 5.63 Å)", "energy_meV_per_magnetic_atom": -0.8}, {"order": "spins opposed in 2/3 of the Pd–Pd pairs at 5.40 Å and 2/3 at 5.63 Å", "energy_meV_per_magnetic_atom": -0.7}, {"order": "spins opposed in 2/3 of the Pd–Pd pairs at 5.40 Å and half at 5.63 Å", "energy_meV_per_magnetic_atom": -0.6}, {"order": "spins opposed in 2/3 of the Pd–Pd pairs at 5.40 Å and 1/3 at 5.63 Å", "energy_meV_per_magnetic_atom": -0.5}, {"order": "parallel spins", "energy_meV_per_magnetic_atom": 0}]}, "structure": {"cell": {"a": 5.4, "c": 9.385}, "sites": [["Mg", "2c", "1/3", "2/3", 0.25], ["Cd", "2b", 0, 0, 0], ["Pd", "2d", "2/3", "1/3", 0.25], ["F", "12i", 0.0267, 0.3574, 0.1337]], "relaxed_in": "r²SCAN", "starting_structure": "a calculated one from the Alexandria database"}, "ground_state": {"method": "r²SCAN", "program": "dft", "energy_above_hull_meV_per_atom": 42}, "notes_on_the_results": {"notes": ["By their coarse meshes of k-points, the list's energies can be several meV off.", "The lowest orders that were compared lie within 1 meV per magnetic atom of each other, so in this method the crystal would order only below about 10 K, if at all, unless other pairs of spins couple more strongly.", "Spins are parallel out to 5.40 Å, and opposed in all of the Pd–Pd pairs at 5.63 Å and in all at 7.80 Å. The spins form alternating (001) layers, 4.7 Å apart.", "This is the lowest state found from seven collinear starts. The list's distances and energies, per Pd, are from rougher runs with fewer k-points, on the structure relaxed from parallel spins. With the full k-points, and relaxed only where that promised a gain, this state lies 0.8 meV per Pd below parallel spins. Relaxing this order promised next to no gain, so its structure is the one to which the parallel start relaxed. The list leaves out further states, from −0.4 up.", "Without a U, the gap in r²SCAN of a compound with moments on an open d shell can be several times too narrow."]}}